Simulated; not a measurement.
{"material": "amorphous SiO₂/largely crystalline HfO₂ with an oxide layer of 75% Mg and 25% Ba", "family": "dipole layers between amorphous silica and largely crystalline hafnia", "design": {"dopant": "Mg", "codopant": "Ba", "share": 25}, "added_cations_1e14_per_cm2": {"Ba": 1.81, "Mg": 5.44}, "method": "Learned potentials made this structure. NEP89 quenched the two films, and PET-MAD relaxed them, and then, with every mass set to 25 u, melted the middle of the stack at 5000 K, held it at 3200 K for 4.5 ps, cooled it to 1400 K in 9 ps and then to 100 K, and relaxed it. r²SCAN at 500 eV (PAW, Γ point, dipole correction) then relaxed it for up to 12 steps, towards 0.12 eV/Å. Atoms tagged 0 stayed where the potentials put them, and those tagged 2 moved as one body. The undoped stacks' and crystalline oxides' values were calculated beforehand in the DFT code, with the same PAW files. A threshold shift is the vacuum step of a blank, which is the same stack with a layer of HfO₂, less this stack's.", "check_against_measurements": "This method missed its check: for six elements, differences between mean shifts were 0.32 V off, where 0.25 was allowed and predicting no change gives 0.44. That supports a large change's direction, and not its size. The other quantities are unchecked. No measured shift was compared for Ba.", "limits": "There is no silicon channel, gate metal or fixed charge, and the layer was put at the interface by hand. The potentials have no explicit long-range electrostatics. PET-MAD's energies favour large dipoles more than r²SCAN's do, so it probably exaggerates differences between layers. The slab's free faces can set its gap. The melt's height is fixed by an assumed volume for each oxide, which the added thickness mostly repeats.", "note": "This is one small glass. Its step scatters from glass to glass by 0.6 to 1.2 V, depending on the layer, so only the mean of many is a prediction. A state's shares are as the DFT code divides it among the atoms, and another division would give other shares.", "zero_of_the_shifts": "The blank only adds HfO₂ to HfO₂, which should shift nothing, yet its vacuum step lies 0.26 ± 0.05 V from that of the stack with no layer, for an unknown cause. So the zero of these shifts is unsure by about that much, and those from the blank were mostly more negative than the measured ones.", "threshold_shift_of_all_cells_V": {"mean": -0.705, "standard_error": 0.079, "cells": 128, "mean_from_the_stack_with_no_layer": -0.441}, "r2SCAN": {"vacuum_step_hafnia_less_silica_eV": -1.112, "slab_gap_eV": 4.013, "highest_filled_state_shares": {"O": 0.95, "Si": 0.04, "Hf": 0.0, "Mg": 0.0, "Ba": 0.01}, "lowest_empty_state_shares": {"O": 0.39, "Si": 0.0, "Hf": 0.61, "Mg": 0.0, "Ba": 0.0}, "threshold_shift_V": -0.472, "largest_force_left_eV_per_angstrom": 0.056, "dopants": {"Ba": {"effective_coordination_number": 6.13, "oxygen_bond_angstrom": 2.672, "share_of_its_oxygens_on_Si": 0.45, "share_of_its_oxygens_on_Hf": 0.55}, "Mg": {"effective_coordination_number": 3.96, "oxygen_bond_angstrom": 1.989, "share_of_its_oxygens_on_Si": 0.42, "share_of_its_oxygens_on_Hf": 0.63}}, "Si_O_Si_bridges": 44, "oxygens_on_one_Si": 8, "O_O_bonds": 0}, "structure_from_the_learned_potentials": {"cell_angstrom": [10.5, 10.5, 28.0], "elements": "O O Si O O O O Si O O O Si O O O Si O Si Si O O O O O O O Si O Si Si O O O Si O O Si O Si O Si O O O O Si O O Si O Si O O O O Si O O Si O O Si Si O O Si Si O Si Si O O O Hf O Hf O Hf Hf Hf Hf Hf O O O O O Hf O O O O O O O Hf O Hf O Hf O Hf O O Hf O Hf O Hf O O O Hf O O O O Hf O O O O O Hf O Hf Hf O O O Hf O Hf O O O O Hf O Hf O O O O Mg Mg Mg Ba O O O O O Mg Ba Mg O Mg O O", "tags": "0111011001111001111101001101100101010000011001100000110001111011000011011112221212222212111212112221222111221211112221221212112112111111222221211111111111111111", "positions_angstrom": [[8.967, 6.445, 8.133], [9.652, 0.488, 13.235], [3.088, 3.762, 11.44], [4.966, 6.761, 9.702], [9.405, 0.626, 8.019], [8.002, 7.625, 10.392], [9.253, 4.975, 10.276], [9.169, 3.607, 6.264], [5.308, 5.463, 5.305], [5.319, 3.128, 13.208], [8.889, 7.172, 12.873], [7.54, 7.682, 12.005], [4.125, 7.847, 11.977], [7.286, 8.563, 7.897], [1.901, 3.538, 7.546], [8.856, 1.024, 11.983], [8.626, 0.14, 10.614], [2.066, 4.405, 8.903], [9.69, 10.324, 9.407], [2.835, 9.395, 9.589], [4.008, 9.13, 7.386], [3.69, 4.617, 8.967], [6.119, 5.39, 7.738], [0.86, 5.498, 8.806], [4.756, 0.03, 11.477], [7.396, 1.514, 12.656], [3.455, 10.267, 8.381], [7.576, 4.035, 12.058], [1.586, 9.269, 10.66], [6.698, 5.622, 6.186], [3.082, 10.198, 5.224], [0.622, 10.491, 10.127], [2.336, 0.606, 7.557], [3.86, 9.456, 12.355], [7.866, 4.524, 5.839], [9.498, 2.425, 11.356], [9.377, 0.523, 6.392], [7.292, 7.122, 5.83], [1.704, 3.716, 5.943], [3.676, 7.601, 5.09], [1.979, 0.696, 5.962], [0.933, 7.843, 10.879], [6.326, 6.471, 11.954], [3.804, 6.419, 7.27], [4.608, 0.813, 8.904], [3.977, 3.575, 14.129], [6.041, 2.294, 10.686], [8.884, 2.026, 5.94], [8.414, 7.812, 8.807], [9.402, 3.874, 7.849], [4.685, 5.792, 8.461], [0.396, 0.261, 5.815], [1.802, 3.979, 10.467], [2.652, 3.487, 13.018], [2.661, 4.949, 5.38], [9.754, 5.168, 8.754], [0.123, 4.007, 5.582], [10.205, 4.713, 12.514], [6.531, 2.802, 12.159], [4.036, 5.121, 11.554], [6.861, 8.891, 12.744], [7.172, 8.71, 6.263], [9.142, 3.971, 11.584], [3.591, 2.334, 10.898], [8.358, 9.813, 5.894], [4.127, 9.036, 5.769], [3.829, 6.07, 5.687], [2.122, 2.226, 5.387], [4.834, 6.55, 11.302], [4.76, 1.304, 10.465], [5.762, 9.239, 5.597], [9.672, 8.8, 8.864], [5.789, 4.229, 17.203], [7.424, 2.915, 17.355], [10.116, 1.855, 18.079], [4.001, 9.322, 21.375], [0.499, 5.44, 22.855], [2.248, 1.485, 22.478], [9.726, 7.263, 15.021], [7.496, 4.078, 21.385], [5.792, 5.62, 18.719], [2.249, 6.737, 22.483], [9.239, 5.488, 20.903], [7.501, 7.885, 22.91], [9.237, 0.237, 20.892], [0.499, 7.883, 22.906], [3.98, 9.545, 19.242], [0.498, 4.074, 21.38], [7.442, 9.516, 19.26], [3.439, 7.647, 15.735], [8.057, 1.941, 15.793], [5.752, 8.207, 21.094], [7.533, 6.791, 18.927], [2.248, 5.487, 20.9], [0.547, 9.775, 19.174], [3.975, 8.187, 17.597], [7.496, 2.632, 22.908], [7.498, 9.324, 21.375], [9.245, 2.961, 21.091], [9.133, 5.541, 18.691], [9.248, 8.207, 21.091], [0.498, 9.322, 21.377], [7.493, 0.19, 22.849], [0.517, 4.629, 19.108], [7.533, 8.227, 17.471], [7.499, 1.54, 18.84], [9.244, 1.487, 22.477], [5.747, 2.961, 21.094], [2.371, 0.387, 18.734], [5.75, 5.489, 20.902], [4.087, 1.54, 18.985], [7.837, 7.854, 15.507], [0.566, 3.311, 17.147], [7.503, 4.286, 19.22], [4.0, 0.188, 22.848], [2.25, 2.958, 21.088], [0.499, 2.631, 22.901], [9.171, 0.309, 18.796], [5.746, 0.238, 20.89], [3.999, 7.882, 22.906], [9.123, 4.235, 17.17], [2.249, 8.208, 21.091], [1.918, 7.26, 17.879], [5.75, 6.736, 22.488], [2.128, 2.069, 17.637], [4.044, 2.93, 17.418], [5.746, 1.483, 22.478], [9.075, 9.648, 17.22], [4.02, 4.25, 19.173], [0.49, 0.19, 22.848], [5.766, 0.383, 18.717], [5.678, 1.696, 17.104], [2.399, 5.621, 18.83], [4.007, 9.657, 13.94], [5.76, 9.483, 17.215], [0.523, 8.647, 15.327], [7.495, 5.441, 22.865], [9.247, 6.738, 22.487], [3.995, 2.63, 22.908], [3.999, 4.074, 21.382], [2.246, 0.235, 20.895], [5.729, 7.008, 17.2], [3.998, 5.44, 22.857], [4.098, 6.769, 19.07], [10.275, 6.552, 11.602], [2.431, 6.005, 15.662], [0.486, 8.597, 17.417], [5.596, 6.99, 14.54], [2.287, 9.747, 12.061], [3.867, 5.094, 14.584], [0.429, 2.778, 15.262], [2.52, 9.786, 17.077], [2.378, 4.56, 17.069], [0.829, 4.104, 13.924], [6.28, 0.268, 14.751], [2.44, 9.229, 15.12], [9.575, 7.014, 17.286], [9.656, 1.356, 14.934], [0.618, 5.799, 14.907], [3.845, 2.571, 15.354]]}, "structure_after_r2SCAN": {"cell_angstrom": [10.5, 10.5, 28.0], "elements": "O O Si O O O O Si O O O Si O O O Si O Si Si O O O O O O O Si O Si Si O O O Si O O Si O Si O Si O O O O Si O O Si O Si O O O O Si O O Si O O Si Si O O Si Si O Si Si O O O Hf O Hf O Hf Hf Hf Hf Hf O O O O O Hf O O O O O O O Hf O Hf O Hf O Hf O O Hf O Hf O Hf O O O Hf O O O O Hf O O O O O Hf O Hf Hf O O O Hf O Hf O O O O Hf O Hf O O O O Mg Mg Mg Ba O O O O O Mg Ba Mg O Mg O O", "tags": "0111011001111001111101001101100101010000011001100000110001111011000011011112221212222212111212112221222111221211112221221212112112111111222221211111111111111111", "positions_angstrom": [[8.967, 6.445, 8.133], [9.811, 0.388, 13.132], [3.18, 3.753, 11.416], [4.992, 6.765, 9.687], [9.405, 0.626, 8.019], [8.03, 7.619, 10.369], [9.304, 4.945, 10.286], [9.169, 3.607, 6.264], [5.308, 5.463, 5.305], [5.441, 3.005, 13.137], [9.006, 7.052, 12.803], [7.658, 7.605, 11.984], [4.213, 7.832, 11.96], [7.286, 8.563, 7.897], [1.901, 3.538, 7.546], [8.97, 0.95, 11.923], [8.666, 0.078, 10.57], [2.072, 4.404, 8.906], [9.736, 10.286, 9.372], [2.866, 9.372, 9.579], [4.008, 9.13, 7.386], [3.695, 4.615, 8.959], [6.119, 5.39, 7.738], [0.86, 5.498, 8.806], [4.849, 0.014, 11.444], [7.519, 1.421, 12.599], [3.455, 10.267, 8.381], [7.684, 3.952, 12.06], [1.642, 9.251, 10.666], [6.698, 5.622, 6.186], [3.082, 10.198, 5.224], [0.66, 10.451, 10.113], [2.336, 0.606, 7.557], [3.959, 9.44, 12.323], [7.866, 4.524, 5.839], [9.586, 2.358, 11.281], [9.377, 0.523, 6.392], [7.292, 7.122, 5.83], [1.704, 3.716, 5.943], [3.676, 7.601, 5.09], [1.979, 0.696, 5.962], [1.003, 7.819, 10.89], [6.418, 6.413, 11.9], [3.804, 6.419, 7.27], [4.608, 0.813, 8.904], [4.137, 3.442, 14.082], [6.154, 2.239, 10.628], [8.884, 2.026, 5.94], [8.414, 7.812, 8.807], [9.402, 3.874, 7.849], [4.685, 5.792, 8.461], [0.396, 0.261, 5.815], [1.857, 3.98, 10.481], [2.794, 3.42, 12.997], [2.661, 4.949, 5.38], [9.754, 5.168, 8.754], [0.123, 4.007, 5.582], [10.316, 4.608, 12.499], [6.657, 2.703, 12.106], [4.106, 5.115, 11.542], [6.994, 8.8, 12.757], [7.172, 8.71, 6.263], [9.239, 3.898, 11.565], [3.687, 2.344, 10.849], [8.358, 9.813, 5.894], [4.127, 9.036, 5.769], [3.829, 6.07, 5.687], [2.122, 2.226, 5.387], [4.916, 6.537, 11.287], [4.839, 1.29, 10.441], [5.762, 9.239, 5.597], [9.702, 8.771, 8.815], [6.105, 4.072, 17.098], [7.749, 2.753, 17.238], [10.322, 1.707, 17.874], [4.335, 9.158, 21.267], [0.833, 5.276, 22.747], [2.582, 1.321, 22.371], [9.994, 7.146, 14.98], [7.83, 3.914, 21.277], [6.111, 5.449, 18.618], [2.583, 6.573, 22.375], [9.573, 5.324, 20.796], [7.835, 7.721, 22.802], [9.571, 0.073, 20.784], [0.833, 7.719, 22.798], [4.307, 9.383, 19.14], [0.832, 3.91, 21.273], [7.77, 9.353, 19.153], [3.741, 7.52, 15.645], [8.312, 1.818, 15.641], [6.086, 8.043, 20.986], [7.854, 6.624, 18.828], [2.582, 5.323, 20.792], [0.86, 9.636, 19.068], [4.292, 8.026, 17.511], [7.83, 2.468, 22.8], [7.832, 9.16, 21.268], [9.579, 2.797, 20.984], [9.449, 5.38, 18.584], [9.582, 8.043, 20.983], [0.832, 9.158, 21.269], [7.827, 0.026, 22.742], [0.828, 4.461, 19.004], [7.835, 8.074, 17.394], [7.805, 1.372, 18.725], [9.578, 1.323, 22.37], [6.081, 2.797, 20.986], [2.695, 0.229, 18.653], [6.084, 5.325, 20.794], [4.407, 1.381, 18.89], [8.107, 7.689, 15.439], [0.863, 3.16, 17.04], [7.835, 4.121, 19.112], [4.334, 0.024, 22.74], [2.584, 2.794, 20.981], [0.833, 2.467, 22.793], [9.48, 0.153, 18.685], [6.08, 0.074, 20.782], [4.333, 7.718, 22.798], [9.428, 4.117, 17.041], [2.583, 8.044, 20.983], [2.219, 7.095, 17.779], [6.084, 6.572, 22.38], [2.398, 1.939, 17.634], [4.343, 2.773, 17.334], [6.081, 1.319, 22.37], [9.38, 9.504, 17.104], [4.339, 4.089, 19.067], [0.825, 0.026, 22.74], [6.08, 0.232, 18.61], [5.975, 1.548, 17.007], [2.71, 5.455, 18.724], [4.16, 9.657, 13.89], [6.069, 9.326, 17.114], [0.798, 8.531, 15.238], [7.83, 5.277, 22.758], [9.582, 6.574, 22.379], [4.33, 2.466, 22.8], [4.333, 3.91, 21.274], [2.58, 0.071, 20.788], [6.041, 6.853, 17.127], [4.333, 5.276, 22.749], [4.407, 6.599, 18.966], [10.42, 6.447, 11.577], [2.681, 5.892, 15.587], [0.805, 8.456, 17.334], [5.9, 6.766, 14.513], [2.38, 9.732, 12.046], [4.101, 4.954, 14.552], [0.71, 2.6, 15.173], [2.824, 9.641, 17.0], [2.673, 4.409, 16.967], [0.982, 3.976, 13.865], [6.468, 0.136, 14.677], [2.707, 9.105, 15.074], [9.894, 6.882, 17.191], [9.932, 1.166, 14.87], [0.867, 5.678, 14.827], [4.042, 2.413, 15.291]]}, "run_times": ["melt and quench of 2 cells with the learned potential PET-MAD, 64 runs (160 atoms): 1,922 to 4,741 s each on 4 vCPUs (AMD EPYC, Intel Xeon).", "r²SCAN relaxation, 128 runs (160 atoms): 96 to 1,049 s each on 16 vCPUs (AMD EPYC, Intel Xeon).", "HSE06 single point, 4 runs (160 atoms): 416 to 700 s each on 16 vCPUs (AMD EPYC, Intel Xeon)."]}